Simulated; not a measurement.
{"formula": "Hg3TeS2", "space_group": "Cc", "property": "electric field gradients and quadrupole couplings", "method": {"name": "r²SCAN+rVV10", "program": "dft", "known_error": "These runs use's own PAW data, which differ from the ground state's."}, "notes": ["The gradients are for atoms at rest. Vzz is the tensor's principal value of largest size. A coupling is the size of eQVzz/h, for the isotope's tabulated quadrupole moment Q (Stone, IAEA, INDC(NDS)-0833, 2021). A site's number counts its element's sites in the structure's order.", "Spin–orbit coupling is left out, which can move the gradients at and beside Hg and Te. In our tests it moved some heavy elements' by next to nothing, and Bi's in Bi₂Se₃ by over half."], "caution": "Some of these results are doubtful; see the notes after them.", "values": {"sites": {"Hg1": {"Vzz_1e21_V_per_m2": -3.13, "asymmetry": 0.29, "Vzz_axis": "along c", "isotope": "201Hg", "quadrupole_coupling_size_MHz": 29.3, "highest_NQR_line_MHz": 14.8}, "Hg2": {"Vzz_1e21_V_per_m2": 5.02, "asymmetry": 0.79, "Vzz_axis": "at 90° to its shortest bond (to S)", "isotope": "201Hg", "quadrupole_coupling_size_MHz": 46.9, "highest_NQR_line_MHz": 25.8}, "Hg3": {"Vzz_1e21_V_per_m2": -9.66, "asymmetry": 0.64, "Vzz_axis": "towards a neighbouring S", "isotope": "201Hg", "quadrupole_coupling_size_MHz": 90.4, "highest_NQR_line_MHz": 48.2}, "Te": {"Vzz_1e21_V_per_m2": -4.69, "asymmetry": 0.7}, "S1": {"Vzz_1e21_V_per_m2": -1.05, "asymmetry": 0.45, "isotope": "33S", "quadrupole_coupling_size_MHz": 1.77, "highest_NQR_line_MHz": 0.914}, "S2": {"Vzz_1e21_V_per_m2": 2.13, "asymmetry": 0.65, "isotope": "33S", "quadrupole_coupling_size_MHz": 3.57, "highest_NQR_line_MHz": 1.9}}}, "structure": {"cell": {"a": 7.461, "b": 12.969, "c": 7.458, "beta": 109.43}, "sites": [["Hg", "4a", 0, 0.08, 0], ["Hg", "4a", 0.0249, 0.2371, 0.5064], ["Hg", "4a", 0.0299, 0.3973, 0.0332], ["Te", "4a", 0.3964, 0.0844, 0.1368], ["S", "4a", 0.3901, 0.2593, 0.639], ["S", "4a", 0.3917, 0.4174, 0.1355]], "relaxed_in": "r²SCAN+rVV10", "starting_structure": "a calculated one from the Alexandria database"}, "ground_state": {"method": "r²SCAN+rVV10", "program": "dft", "energy_above_hull_meV_per_atom": 43, "magnetic_order": "none"}, "notes_on_the_results": {"notes": ["At Te, S1 and S2, a coarser mesh of k-points may change the gradient by up to a quarter, or by 0.04 × 10²¹ V/m² where it is small.", "We haven't compared a gradient at Hg1, Hg2 and Hg3 with measurement, so the known error doesn't cover it.", "The remaining notes are on the crystal's structure and ground state.", "The ground state's bands, in r²SCAN+rVV10, touch or overlap only slightly, and that functional can close a real gap."]}, "run_times": {"this_property": ["r²SCAN+rVV10 single point with electric field gradients (12 atoms, 576 k-points): 82 s on 16 vCPUs (Intel Xeon).", "r²SCAN+rVV10 single point with electric field gradients on a coarser k-mesh as a check (12 atoms, 288 k-points): 2.2 min on 4 vCPUs (Intel Xeon).", "Together these used 31 vCPU-minutes."]}}